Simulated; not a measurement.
{"formula": "Mg2CdAs2", "space_group": "P3m1", "property": "electric field gradients and quadrupole couplings", "method": {"name": "r²SCAN", "program": "dft", "known_error": "In our tests on 74 crystals, 83 quadrupole couplings of various elements lay typically 10% from the measured ones, and within 25% four times in five, though small ones can be far off."}, "notes": ["The gradients are for atoms at rest. Vzz is the tensor's principal value of largest size. A coupling is the size of eQVzz/h, for the isotope's tabulated quadrupole moment Q (Stone, IAEA, INDC(NDS)-0833, 2021). A site's number counts its element's sites in the structure's order."], "structure": {"cell": {"a": 4.278, "c": 6.853}, "sites": [["Mg", "1a", 0, 0, 0], ["Mg", "1b", "1/3", "2/3", 0.3597], ["Cd", "1c", "2/3", "1/3", 0.7316], ["As", "1a", 0, 0, 0.5844], ["As", "1c", "2/3", "1/3", 0.1367]], "relaxed_in": "r²SCAN", "starting_structure": "a calculated one, made by putting other elements into a structure from the Materials Project or the Crystallography Open Database and relaxing it with the learned potential PET-OMat"}, "values": {"sites": {"Mg1": {"Vzz_1e21_V_per_m2": 0.35, "asymmetry": 0.0, "isotope": "25Mg", "quadrupole_coupling_size_MHz": 1.69, "highest_NQR_line_MHz": 0.506}, "Mg2": {"Vzz_1e21_V_per_m2": 0.188, "asymmetry": 0.0, "isotope": "25Mg", "quadrupole_coupling_size_MHz": 0.904, "highest_NQR_line_MHz": 0.271}, "Cd": {"Vzz_1e21_V_per_m2": 0.95, "asymmetry": 0.0}, "As1": {"Vzz_1e21_V_per_m2": -1.66, "asymmetry": 0.0, "Vzz_axis": "along c (towards a neighbouring Mg)", "isotope": "75As", "quadrupole_coupling_size_MHz": 12.5, "highest_NQR_line_MHz": 6.25}, "As2": {"Vzz_1e21_V_per_m2": 8.18, "asymmetry": 0.0, "Vzz_axis": "along c (towards a neighbouring Cd)", "isotope": "75As", "quadrupole_coupling_size_MHz": 61.5, "highest_NQR_line_MHz": 30.8}}}, "ground_state": {"method": "r²SCAN", "program": "dft", "energy_above_hull_meV_per_atom": 34, "magnetic_order": "none"}, "notes_on_the_results": {"notes": ["By Löwdin's projections, As1's p orbital along the axis of Vzz holds 1.62 electrons, and the two across it 1.61 each on average; As2's p orbital along the axis of Vzz holds 1.57 electrons, and the two across it 1.69 each on average. These counts move charge from anions to cations, so they compare only between sites with like neighbours, and to about 0.03 electron. In our tests an imbalance of under 0.2 electron followed the gradient poorly.", "The remaining notes are on the crystal's structure and ground state.", "At its size, the gap in r²SCAN is typically 20 to 40% too narrow, by our tests, and can be under half the real one."]}, "run_times": {"this_property": ["r²SCAN single point with electric field gradients (5 atoms, 450 k-points): 20 s on 4 vCPUs (Intel Xeon).", "r²SCAN single point (5 atoms, 450 k-points): 22 s on 4 vCPUs (Intel Xeon).", "Together these used 2.8 vCPU-minutes."]}}